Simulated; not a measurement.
{"film": "amorphous In₂O₃", "defect": "an oxygen vacancy", "method": "Plane-wave PAW DFT in VASP 6.6.1, with the potentials In_d, Ga_d_GW, Zn, O and H, at 450 eV, in a periodic amorphous cell of about 72 metal atoms, made self-consistent at the one k-point (¼, ¼, ¼). Each run begins with a rough one in PBEsol, which in a charged cell gives a BRMIX warning, as it starts from neutral atoms. Every run is a single point at a structure that r²SCAN relaxed in our DFT code, in a cell that a learned potential had quenched. A defect's structure is a minimum from a search about one site. It needn't be the lowest there, nor its charge the stable one. The cell has one defect for about 100 O, and a uniform background cancels any charge. Its O are matched to the perfect film's by the least movement, which also names any vacant site, and a distance from the defect is from the nearest of that site and its H. The O K edge is the absorption of X-rays by one O's 1s electron, in the dipole approximation, as the mean of three polarisations. The cell is made self-consistent, without spin, with a whole 1s electron or half of one taken from that O and from the cell, in the meta-GGA r²SCAN or LAK. With that density held, the empty levels are found at four special k-points. A line's energy is its level, plus the cost in total energy of the whole hole in the same functional, plus one constant for each method, which puts crystalline ZnO's highest peak at 537.6 eV, the median of seven published spectra, which span 1.1 eV. Lines are Gaussians, 1 eV wide at half height, and there are no vibrations or excitations of a second electron. Everything is for 528 to 548 eV. The edge is where the cross-section first reaches 0.25 Mb, the mean energy is weighted by it, and a peak is a maximum that stands out by 3% of the highest. An initial-state shift is the depth of r²SCAN's 1s level with no hole, less the mean in the perfect cell. For that, the levels of the half of the atoms that lie furthest from the defect are aligned with the perfect cell's. The O is the hydroxyl's, or at a vacancy the one within 4 Å whose level the vacancy changes most, up or down. It's compared with the O at the same site of the perfect film. A film's spectrum would be the mean over all its O. The initial-state shifts aren't corrected for the charged defect's periodic images or background. In, Ga and Zn count as bonded to O within 2.65, 2.35 and 2.5 Å, and to H within 2.45, 2.2 and 2.25, and H to O within 1.3.", "film's_making": "The film is modelled by 7 cubic, periodic and stoichiometric cells of 180 atoms, with no surface and no hydrogen of their own. A learned potential cooled each from a melt, at 30 K/ps from 1,900 to 700 K, at no pressure. Most compositions were cooled more slowly, but those like this one then tend to crystallise. 5 more of this film's cells were dropped for beginning to crystallise. r²SCAN relaxed the cells to zero pressure, though a cube keeps a shear stress of about 1 GPa, and aged them: it put a vacancy (neutral, and +2) or a proton at each O, or a hydride beside each metal atom, relaxed, undid that and relaxed again, and kept any form that was over 0.04 eV lower with no O–O or metal–metal bond. A wider search can still find lower ones. A sputtered or ALD film isn't made so, and its structure may differ.", "known_errors": "At three sites in r²SCAN with a whole hole, a 3×3×3 mesh in place of the four k-points changed the cross-section by 1% on average, and moved the edge and peaks by at most 0.1 eV, though a faint peak can come or go. No larger cell was tried, and no second code has repeated a spectrum.", "lab_check": "Six measured peaks of crystalline β-Ga₂O₃, In₂O₃ and Mg(OH)₂ were compared with our nearest ones. On the scale that we had fixed beforehand, from the highest peaks of ZnO and MgO, r²SCAN's with a whole hole were 1.0 eV off on average, or 30% of the peaks' spacing, which misses our bar of 15%. That matched different peaks of MgO, so after seeing the spectra we set the scale here on ZnO alone. On it the miss is 0.5 eV (15%) with a whole hole in either functional, which is no fresh test. Half a hole does as well on the oxides, but gives no separate first peak in the hydroxide. The heights weren't checked, and we found no measured spectrum of a film like these or of a defect.", "series": "O K edges: oxygen vacancies in amorphous In₂O₃", "cell": {"name": "cell 5, site 153", "atoms_with_no_defect": "In72 O108", "side_Å": 13.43, "film's_density_g/cm³": 6.77}, "charge": "+2", "metals_about_the_vacant_site_in_the_perfect_film": "In4", "atoms_within_4_Å_of_the_defect_or_described_below,_by_their_numbers_in_this_cell,_xyz_in_Å": "the vacant site: 0.00 0.00 0.00; O 88: -0.75 -1.31 -0.10; In 43: -0.29 -1.08 2.08; In 63: -2.34 -0.04 -0.38; In 20: 1.46 1.75 0.81; O 178: 0.60 2.24 -1.00; In 3: 0.06 -1.42 -2.09; O 141: -1.94 0.35 1.82; O 82: 1.86 -0.15 -1.95; O 132: 1.03 0.51 2.51; O 98: 1.54 -2.14 1.46; In 21: 2.76 -1.36 -0.13; O 106: -1.78 -0.34 -2.65; O 104: 3.22 0.49 0.80; O 177: -0.18 3.05 1.40; O 116: 1.49 -2.81 -1.21; In 40: 2.05 1.97 -2.47; In 71: -0.80 3.69 -0.51; O 81: -3.47 1.53 -1.12", "O": "atom 178", "is": "the most changed O within 4 Å", "neighbours_(and_how_many_O_each_metal_has)": "In at 2.06 Å (5 O), In at 2.08 Å (5 O), In at 2.08 Å (5 O)", "from_the_defect_Å": 2.52, "in_the_perfect_film": "In at 2.03 Å (5 O), In at 2.05 Å (5 O), In at 2.09 Å (6 O)", "moved_from_there_Å": 0.67, "initial-state_shift_in_r²SCAN_eV": 0.12, "of_which_the_change_from_the_perfect_film_eV": 0.65, "absorption_in_the_perfect_film": {"cross-section_in_Mb_at_every_0.5_eV_from_528_eV": {"r²SCAN, whole hole": "0.00 0.00 0.00 0.00 0.02 0.05 0.13 0.25 0.38 0.57 0.84 0.89 0.72 0.60 0.58 0.67 0.76 0.77 0.76 0.74 0.71 0.73 0.72 0.66 0.61 0.54 0.48 0.44 0.37 0.30 0.26 0.27 0.28 0.27 0.26 0.29 0.33 0.35 0.38 0.41 0.42", "r²SCAN, half a hole": "0.00 0.00 0.01 0.02 0.05 0.10 0.17 0.26 0.36 0.54 0.80 0.93 0.80 0.64 0.63 0.71 0.79 0.83 0.85 0.85 0.91 0.94 0.92 0.89 0.80 0.71 0.65 0.57 0.47 0.38 0.36 0.35 0.32 0.30 0.31 0.34 0.36 0.39 0.44 0.45 0.45", "LAK, whole hole": "0.00 0.00 0.00 0.01 0.02 0.06 0.15 0.27 0.39 0.59 0.84 0.86 0.73 0.62 0.58 0.68 0.75 0.73 0.71 0.71 0.68 0.69 0.66 0.62 0.58 0.53 0.47 0.43 0.36 0.30 0.26 0.27 0.27 0.26 0.25 0.29 0.33 0.35 0.38 0.41 0.41"}, "peaks_in_eV_(and_Mb)": {"r²SCAN, whole hole": "533.3 (0.91), 536.3 (0.78), 538.6 (0.74)", "r²SCAN, half a hole": "533.4 (0.93), 538.4 (0.94)", "LAK, whole hole": "533.3 (0.89), 536.1 (0.75)"}, "edge_eV": {"r²SCAN, whole hole": 531.51, "r²SCAN, half a hole": 531.45, "LAK, whole hole": 531.43}, "mean_energy_eV": {"r²SCAN, whole hole": 538.41, "r²SCAN, half a hole": 538.59, "LAK, whole hole": 538.36}}, "absorption_with_the_defect": {"cross-section_in_Mb_at_every_0.5_eV_from_528_eV": {"r²SCAN, whole hole": "0.00 0.00 0.00 0.00 0.02 0.05 0.16 0.36 0.63 0.85 0.97 0.89 0.83 0.79 0.62 0.50 0.52 0.52 0.47 0.50 0.50 0.47 0.46 0.46 0.49 0.54 0.57 0.54 0.48 0.45 0.46 0.49 0.52 0.51 0.44 0.40 0.37 0.39 0.43 0.48 0.49", "r²SCAN, half a hole": "0.00 0.00 0.00 0.01 0.04 0.10 0.21 0.37 0.55 0.82 1.01 1.04 1.07 0.95 0.73 0.65 0.64 0.58 0.59 0.64 0.61 0.55 0.52 0.53 0.60 0.66 0.64 0.59 0.55 0.55 0.56 0.58 0.60 0.57 0.51 0.46 0.43 0.46 0.51 0.56 0.53", "LAK, whole hole": "0.00 0.00 0.00 0.00 0.02 0.07 0.18 0.42 0.70 0.90 0.96 0.85 0.78 0.72 0.58 0.49 0.51 0.49 0.43 0.48 0.50 0.46 0.44 0.43 0.46 0.51 0.54 0.51 0.47 0.45 0.46 0.48 0.50 0.49 0.43 0.39 0.38 0.40 0.44 0.48 0.48"}, "peaks_in_eV_(and_Mb)": {"r²SCAN, whole hole": "533.0 (0.97), 536.3 (0.53), 537.7 (0.51), 540.9 (0.57), 544.2 (0.52)", "r²SCAN, half a hole": "534.0 (1.07), 537.5 (0.64), 540.6 (0.66), 544.0 (0.60)", "LAK, whole hole": "532.9 (0.97), 536.1 (0.52), 537.8 (0.50), 540.9 (0.54), 544.2 (0.50)"}, "edge_eV": {"r²SCAN, whole hole": 531.26, "r²SCAN, half a hole": 531.13, "LAK, whole hole": 531.17}, "mean_energy_eV": {"r²SCAN, whole hole": 538.72, "r²SCAN, half a hole": 538.78, "LAK, whole hole": 538.66}}, "change_from_the_perfect_film_eV": {"edge": {"r²SCAN, whole hole": -0.25, "r²SCAN, half a hole": -0.32, "LAK, whole hole": -0.26}, "mean energy": {"r²SCAN, whole hole": 0.31, "r²SCAN, half a hole": 0.19, "LAK, whole hole": 0.3}}, "run_times": ["r²SCAN ground state, with core levels and field gradients, in VASP, 2 runs (179 to 180 atoms): 880 to 911 s each on 16 vCPUs (AMD EPYC, Intel Xeon).", "r²SCAN single point with a core hole, and its absorption at that density, in VASP, 2 runs (179 to 180 atoms): 2,642 to 3,674 s each on 16 vCPUs (Intel Xeon).", "r²SCAN single point with half a core hole, and its absorption at that density, in VASP, 2 runs (179 to 180 atoms): 1,620 to 1,996 s each on 16 vCPUs (AMD EPYC, Intel Xeon).", "LAK single point with a core hole, and its absorption at that density, in VASP, 2 runs (179 to 180 atoms): 1,886 to 2,253 s each on 16 vCPUs (AMD EPYC).", "LAK ground state, with core levels and field gradients, in VASP, 2 runs (179 to 180 atoms): 540 to 814 s each on 16 vCPUs (AMD EPYC, Intel Xeon)."]}